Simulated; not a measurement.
{"formula": "GeSe", "space_group": "Pnma", "property": "a dopant's or impurity's charge states, levels and formation energy", "of": {"defect": "interstitial Mg"}, "series": ["Guests between the atoms in GeSe (Pnma)", "Mg between the atoms in different crystals"], "results": {"r²SCAN+rVV10": {"method": {"name": "r²SCAN+rVV10 supercell at one k-point, searched from several starting structures in PBEsol, corrected for its size, and set against HSE06's band edges, with the energies of the states that are stable or nearly so from a larger supercell of 96 atoms at four k-points", "program": "VASP 6.6.1 for the supercells and the alignment of the band edges, and our DFT code for the host's permittivities, gap in HSE06 and competing phases, with our own scripts for the search, the relaxations and the size correction", "known_error": "As it's run here, against 10 measured levels of interstitials (all in Si or Ge), this method was 0.08 eV off on average, or 7% of the gap (18% at worst), where guessing mid-gap is 27% off. Any that it didn't find in the gap (2) count as at its edge. That passed our mark. The tests of the method as it's run here weren't blind: the calculation, and our rules for which values count, were refined after results on those cases had been seen, though nothing was fitted to them. Formation energies were checked only for 8 interstitial 3d metals in Si, and were 0.43 eV (16%) from measured ones on average, and mostly too low.", "formation_energies": "They are VASP's, all raised by 0.03 eV, which is our DFT code's difference from it on single points at a charge of +2, each with its own elements. That is because VASP's PAW files here are lighter."}, "values": {"host_band_gap_in_HSE06_eV": 1.36, "stable_charges": null, "transition_levels": [{"charges": "+2/0", "above_valence_band_eV": null, "below_conduction_band_eV": null}], "formation_energy_with_fermi_level_at_valence_band_top_eV": {"+2": 1.34, "+1": 2.2, "0": null}, "formation_energy_with_fermi_level_in_mid_gap_eV": null, "growth_for_these_energies": {"favours_the_defect": "most", "chemical_potentials_from_elements_at_0_K_eV": {"Mg": -2.57}, "in_equilibrium_with": ["the phases into which the crystal would decompose, in its place", "elemental Ge", "solid GeSe₂ from the Materials Project", "solid Mg₂GeSe₄ from the Materials Project"]}}, "bader_charges": {"method": "Bader's partition of r²SCAN+rVV10's density in our DFT code, on VASP's structures and spins, in units of e. They are usually much smaller than formal charges.", "by_the_cell's_charge": {"+2": {"guest": 1.65, "nearest_neighbours": [{"element": "Se", "count": 4, "mean_charge": -0.86, "in_the_perfect_crystal": -0.69}]}, "0": {"guest": 1.62, "nearest_neighbours": [{"element": "Ge", "count": 1, "mean_charge": -0.1, "in_the_perfect_crystal": 0.69}, {"element": "Se", "count": 3, "mean_charge": -0.93, "in_the_perfect_crystal": -0.69}]}}}, "second_code": {"method": "Our DFT code repeated the stable states in r²SCAN+rVV10 as single points on VASP's structures and spins, with its own PAW files and its own energies of the elements. It then searched each for a lower electronic state, with the spin free and the atoms held. The structures, the band edges, any change in a larger supercell and any hydrogen-like estimate are taken from the first calculation, so those aren't checked.", "search_by_charge": {"+2": "It found no state more than 0.05 eV lower.", "0": "It found no state more than 0.05 eV lower."}}}, "HSE06": {"method": {"name": "HSE06 supercell at one k-point, with the atoms relaxed from where r²SCAN+rVV10 left them after a search in PBEsol, and corrected for its size, with r²SCAN+rVV10's changes of energy in a larger supercell of 96 atoms at four k-points", "program": "Our DFT code, after the semilocal runs in VASP 6.6.1, with our own scripts for the search, the relaxations and the size correction", "known_error": "As it's run here, against 9 measured levels of interstitials (all in Si or Ge), this method was 0.13 eV off on average, or 12% of the gap (28% at worst), where guessing mid-gap is 26% off. Any that it didn't find in the gap (2) count as at its edge. That missed our pass mark, since it lacked over a fifth of the levels. It gave no value for 1 more. The tests of the method as it's run here weren't blind: the calculation, and our rules for which values count, were refined after results on those cases had been seen, though nothing was fitted to them."}, "values": {"host_band_gap_eV": 1.37, "stable_charges": null, "transition_levels": [{"charges": "+2/0", "above_valence_band_eV": null, "below_conduction_band_eV": null}]}}, "DD-RSH-CAM": {"method": {"name": "DD-RSH-CAM supercell at one k-point, with the atoms relaxed from where r²SCAN+rVV10 left them after a search in PBEsol, and corrected for its size, with r²SCAN+rVV10's changes of energy in a larger supercell of 96 atoms at four k-points", "program": "Our DFT code, after the semilocal runs in VASP 6.6.1, with our own scripts for the search, the relaxations and the size correction", "known_error": "As it's run here, against 9 measured levels of interstitials (all in Si or Ge), this method was 0.23 eV off on average, or 20% of the gap (54% at worst), and mostly too high, where guessing mid-gap is 26% off. Any that it didn't find in the gap (2) count as at its edge. That missed our pass mark, since it lacked over a fifth of the levels. It gave no value for 1 more. The tests of the method as it's run here weren't blind: the calculation, and our rules for which values count, were refined after results on those cases had been seen, though nothing was fitted to them."}, "values": {"host_band_gap_eV": 1.31, "stable_charges": null, "transition_levels": [{"charges": "+2/0", "above_valence_band_eV": null, "below_conduction_band_eV": null}]}}}, "explaining_quantities": {"about": "These are for the first supercell, and the charges that came out stable, except those whose energy is only an estimate. Each functional relaxes from the last one's structure, and stops once it's predicted to gain under 8 meV more (16 in r²SCAN, after its first step), so distances may be a few hundredths of an Å off its own minimum, or still the last one's. One k-point can split bonds that should be equal, by as much as 6% for a soft centre in a narrow gap, and so a splitting of that size doesn't show a real distortion. A guest's move off its site may be false too. Orbitals are Kohn–Sham ones at the supercell's one k-point, which misses the band edges, and count from that functional's own valence-band top with no correction for the cell's charge, so they aren't transition levels. The nearest atoms needn't all be bonded.", "host_band_edges_on_r²SCAN+rVV10's_structure_with_the_mean_potentials_aligned": {"r²SCAN+rVV10": {"valence_band_top_eV": 0.0, "conduction_band_bottom_eV": 1.02}, "HSE06": {"valence_band_top_eV": -0.15, "conduction_band_bottom_eV": 1.21}}, "host_static_permittivity_in_r²SCAN_principal_values": [16.9, 17.6, 22.3], "r²SCAN+rVV10": {"moments_and_shares": "within VASP's atomic spheres", "by_charge": {"+2": {"is_settled": false, "nearest_atoms_Å": {"Se": [2.54, 2.54, 2.57], "Ge": [3.1, 3.11]}, "largest_move_of_a_host_atom_Å": 1.27, "the_cell's_moment_μB": 0, "highest_filled_orbital": {"percent_on_the_guest": 0}, "lowest_empty_orbital": {"eV": 1.27, "percent_on_the_guest": 0}}, "0": {"is_settled": false, "nearest_atoms_Å": {"Se": [2.54, 2.57]}, "largest_move_of_a_host_atom_Å": 2.01, "the_cell's_moment_μB": 0, "highest_filled_orbital": {"eV": 0.21, "percent_on_the_guest": 1}, "lowest_empty_orbital": {"eV": 1.27, "percent_on_the_guest": 0}}}}, "HSE06": {"moments_and_shares": "Hirshfeld's and Voronoi's, in our DFT code", "by_charge": {"+2": {"is_settled": false, "nearest_atoms_Å": {"Se": [2.55, 2.56, 2.57], "Ge": [3.11, 3.11, 3.15]}, "largest_move_of_a_host_atom_Å": 1.26, "the_cell's_moment_μB": 0, "highest_filled_orbital": {"eV": -0.15, "percent_on_the_guest": 1}, "lowest_empty_orbital": {"eV": 1.64, "percent_on_the_guest": 1}}, "0": {"is_settled": false, "nearest_atoms_Å": {"Se": [2.54, 2.57], "Ge": [2.54]}, "largest_move_of_a_host_atom_Å": 2.01, "the_cell's_moment_μB": 0, "highest_filled_orbital": {"eV": 0.19, "percent_on_the_guest": 2}, "lowest_empty_orbital": {"eV": 1.65, "percent_on_the_guest": 1}}}}, "DD-RSH-CAM": {"moments_and_shares": "Hirshfeld's and Voronoi's, in our DFT code", "by_charge": {"+2": {"is_settled": false, "nearest_atoms_Å": {"Se": [2.55, 2.56, 2.57], "Ge": [3.11, 3.12, 3.15]}, "largest_move_of_a_host_atom_Å": 1.27, "the_cell's_moment_μB": 0, "highest_filled_orbital": {"eV": -0.13, "percent_on_the_guest": 1}, "lowest_empty_orbital": {"eV": 1.59, "percent_on_the_guest": 1}}, "0": {"is_settled": false, "nearest_atoms_Å": {"Se": [2.54, 2.57], "Ge": [2.55]}, "largest_move_of_a_host_atom_Å": 2.0, "the_cell's_moment_μB": 0, "highest_filled_orbital": {"eV": 0.21, "percent_on_the_guest": 2}, "lowest_empty_orbital": {"eV": 1.61, "percent_on_the_guest": 1}}}}}, "structure": {"host": {"relaxed_in": "r²SCAN+rVV10", "relaxed_by": "our DFT code", "cell": {"a": 10.967, "b": 3.797, "c": 4.549}, "sites": [["Ge", "4c", 0.1245, 0.25, 0.1161], ["Se", "4c", 0.3517, 0.25, 0.9891]], "starting_structure": "a measured one from the Crystallography Open Database"}, "defect_in_r²SCAN+rVV10": {"supercell_vectors_Å": [[0.0, -3.797, -9.098], [0.0, -11.391, 0.0], [-10.967, 0.0, -4.549]], "the_16_nearest_atoms_from_the_guest_by_charge_Å": {"+2, not settled": [["Se", -1.7, 1.85, -0.1], ["Se", -1.65, -1.92, -0.04], ["Se", 1.12, -0.04, 2.28], ["Se", 0.99, -0.04, -2.37], ["Ge", 2.13, -1.94, -1.13], ["Ge", -2.86, -0.02, 1.24], ["Ge", 2.2, 1.93, -1.16], ["Ge", 3.31, 0.0, 0.83], ["Ge", -2.3, -0.25, -3.27], ["Se", 0.73, 3.73, 2.09], ["Ge", -1.74, 3.79, 1.52], ["Ge", -1.64, -3.83, 1.58], ["Se", 0.86, -3.81, 2.18], ["Ge", 1.08, 2.0, 3.9], ["Se", 0.99, 3.78, -2.43], ["Se", 0.96, -3.85, -2.41]], "0, not settled": [["Se", -2.27, 0.07, -0.94], ["Ge", 2.51, -0.15, -0.26], ["Se", 0.04, -1.94, 1.63], ["Se", 0.22, 2.1, 1.47], ["Se", 0.09, -1.77, -3.05], ["Se", 0.17, 1.95, -3.01], ["Ge", -2.22, 2.03, 2.0], ["Ge", 0.49, -3.65, -0.16], ["Ge", -2.4, -1.91, 2.15], ["Ge", 0.51, 3.94, -0.23], ["Ge", -2.41, -1.89, -2.54], ["Ge", -2.34, 1.98, -2.62], ["Ge", 3.43, 1.85, -1.42], ["Se", -1.98, 0.11, 3.69], ["Se", 3.86, -0.12, 1.69], ["Se", -1.99, -3.74, -0.82]]}}}, "notes": {"on all the methods": ["Charges from +2 to 0 were calculated, in a supercell of 48 atoms whose images lie 9.9 Å apart. There, at one mean-value k-point, away from Γ, VASP relaxed 52 defect structures with PBEsol, and then, with r²SCAN+rVV10, the best at each charge that the defect held. A relaxation stops, often at its first step in the second functional, once it is predicted to gain under 4 meV more in the first or 8 meV in the second (16 after its first step), and that gain is counted. One that runs out of steps may have up to 50 meV left. The size correction (after Kumagai and Oba) uses a static permittivity of 17 to 22 by axis. Of the structures in PBEsol, 36 began from random places, at charges of +2, +1 and 0, and nine of these came to no usable end. Where PBEsol left other forms near the best there, the lowest few were relaxed in r²SCAN+rVV10 too. Last, three in PBEsol began from the best structure of a nearby charge. That stage, with its finds carried to nearby charges, lowered the first supercell's own state by 0.28 eV at +1 and 0.55 eV at 0. Since the first supercell's size can decide between close structures, three more of them, at charges of +2 and 0, were relaxed in r²SCAN+rVV10 in a larger one too. No clearly lower state came of that.", "At a charge of 0 at least one starting structure didn't settle, or moved atoms too far out for this cell, and is left out. At a charge of 0 the search's last stage found a form 0.3 eV lower in PBEsol. It isn't counted, since it moved atoms too far out for this cell, may have distorted the crystal as a whole, or didn't settle in r²SCAN+rVV10, so such a state isn't ruled out, and the energy and levels at that charge may be off by as much. No run was made at a negative charge, since the search stops where PBEsol shows no level of the defect's own for more electrons, so such a state isn't ruled out.", "Only its likeliest places and some random ones were calculated, so a lower one may have been missed.", "A guest that takes a host atom's site, and leaves that atom between the others, can count as this defect too, but the search often misses such forms. The values aren't compared with those of the two as separate defects, which may cost less.", "At a charge of 0 it has in effect taken one Ge's site in the first supercell, so the atom without a site is the host's.", "Only the nearest neighbours are listed, so longer bonds may be left out.", "Every value leaves out spin–orbit coupling, which in r²SCAN+rVV10 narrows the host's gap by 0.02 eV (2%).", "The host was relaxed with its symmetry kept. On a coarser k-mesh that both codes took, VASP's gap with the supercell's PAW files differs from our DFT code's in HSE06 by −0.004 eV (−0.3%), and in DD-RSH-CAM by +0.037 eV (+2.8%).", "DD-RSH-CAM's share of exact exchange comes from the electronic permittivity in r²SCAN, and wasn't made self-consistent. Fitted to the screening in the random-phase approximation on r²SCAN's bands, its inverse range is 1.23 Å⁻¹.", "The search can still miss a lower structure. In 91 settled defects of a random sample, twelve further random starting structures at each charge that they held lowered the least energy at some Fermi level by over 0.1 eV in 11, in r²SCAN's first supercell. The median of those falls was 0.4 eV (17% of the gap), and the largest 1.9 eV. Counting unstable charges too, 27 of 424 states fell by over 0.1 eV. This record's values include no such further random structures.", "At a charge of +1, the stage with random starts replaced the search's earlier state, for a gain of under 0.5 eV. That earlier state didn't go on to any larger supercell or hybrid, where it could be the lower. ", "To scale any error here, 0.1 eV is 7.4% of this crystal's gap in HSE06. The tests and other runs of ours that the methods' notes cite mostly used earlier builds of the programs."], "on r²SCAN+rVV10": ["Aligned by the mean electrostatic potential, HSE06's valence-band top lies 0.15 eV below r²SCAN+rVV10's, and its conduction-band bottom 0.19 eV above r²SCAN+rVV10's, whose gap is 1.02 eV with the supercell's settings. Unless it is said below, a deep level stays put while those edges move, so its depth changes by that edge's shift.", "With r²SCAN+rVV10, VASP also relaxed the states that are stable or nearly so in a larger supercell, of 96 atoms whose images lie 14.2 Å apart, and corrected them likewise. That changed their energies by +0.15 eV at +2, +0.10 eV at +1 and +0.18 eV at 0. In that cell they and the perfect crystal were last relaxed with four k-points in place of one, which by itself changed their energies by up to 0.04 eV. The results include those changes, while the structures and the relaxation that follows a capture are the first cell's. Any other charge takes the change of the nearest one that was repeated. Counting from the valence-band top, the first cell alone gave (+2/0) at 0.73 eV. Not all of that is settled. A still larger cell might move the formation energy by up to as much again, either way.", "These energies put the crystal 12 meV per atom above its competing phases of other formulas, which is within the functional's error, so it is taken as level with them, which narrows the chemical potentials' range or fixes them. From its element at 0 K, whatever else that would form, it costs 2.57 eV less.", "The following capture's numbers are only for information, and aren't settled, since the energy of one of its two charges isn't. At a charge of +1 the defect can capture an electron from the conduction-band bottom, which frees 0.75 eV. The atoms then move, by 4.5 amu^½ Å in mass-weighted distance, and give 0.30 eV to phonons, so the emission peaks at 0.44 eV. Of that relaxation, 0.03 eV is the correction for the cell's size, mostly for the ions' polarisation beyond it. The motion and its forces are only those within the cell. By the forces that set off that motion, the phonons' mean energy is 19 meV, and so the Huang–Rhys factor is 16. That makes the band 0.18 eV wide at half its height in the cold, and 0.30 eV at 300 K. The two states' parabolas cross 0.16 eV up, which is the classical barrier to capture without light. Any error in HSE06's gap passes into these energies. This capture is at the level (+1/0), 0.61 eV above the valence-band top and 0.75 eV below the conduction-band bottom. That isn't among the levels above, since the state at a charge of +1 misses being stable by 0.13 eV where it comes nearest. In that state, with one unpaired electron and 62% of the atoms' spin on two Ge and one Se, it has 3 Se at 2.45 to 2.55 Å and 1 Ge at 2.55 Å, and one Ge atom has moved 1.9 Å away from it.", "At a charge of 0 a lower form was found that couldn't be counted, so its energy and levels aren't settled. That charge may be the lowest in mid-gap, so the energy there isn't settled.", "These numbers aren't settled, and are only for information. The charges that came out stable are +2 and 0. With the Fermi level at the valence-band top, the formation energy came out at 2.81 eV at a charge of 0. Counted from the valence-band top, the runs put the level (+2/0) at 0.74 eV. In mid-gap the formation energy came out at 2.69 eV.", "The chemical potentials rest on energies at 0 K in r²SCAN+rVV10, by our DFT code, of the elements, the host and any competing phases, each relaxed within its symmetry and searched for lower magnetic states in small cells. Those phases were picked from lists of known and predicted crystals by earlier calculations and learned potentials' estimates, so one may have been missed. Unmeasured cells that seem to be only the host with a little of the guest weren't counted."], "on HSE06": ["Our DFT code then relaxed the perfect cell and three of the defect's structures in HSE06, on the same lattice but without dispersion forces. The perfect cell's atoms moved by up to 0.02 Å, which gained 0.01 eV, and the defect's structures were given the same moves beforehand. The valence-band top and the gap of 1.37 eV are HSE06's by our DFT code for the crystal's own cell, whose atoms were relaxed likewise, but on a k-mesh and with its symmetry kept. That widened the gap by 0.01 eV.", "The study in r²SCAN has these doubts. At a charge of 0 a lower form was found that couldn't be counted, so its energy and levels aren't settled. That charge may be the lowest in mid-gap, so the energy there isn't settled. The hybrid started only from its structures, so a level beside a charge of 0 isn't settled here either.", "At each structure's end our DFT code searched for a lower electronic state, with the net spin free. The atoms were held in that search, so it can miss a state that is lower only once they have moved. For the states that count it found none more than 0.03 eV lower.", "With r²SCAN+rVV10, VASP also relaxed the states that are stable or nearly so in a larger supercell, of 96 atoms whose images lie 14.2 Å apart, and corrected them likewise. That changed their energies by +0.15 eV at +2, +0.10 eV at +1 and +0.18 eV at 0. In that cell they and the perfect crystal were last relaxed with four k-points in place of one, which by itself changed their energies by up to 0.04 eV. HSE06 wasn't run in that cell, and its energies at those charges are given the same changes. Any other charge takes the change of the nearest one that was repeated.", "As the Fermi level rises through the gap, the defect's charge seems to go from +2 to 0. (+2/0) isn't settled, and came out 0.76 eV above the valence-band top and 0.61 eV below the conduction-band bottom. It takes more than one electron at once (negative U), and there the charge +1 lies 0.14 eV higher. No negative state was found to be stable in the gap.", "Counting from the valence-band top, the study from r²SCAN+rVV10's energies, in HSE06's gap of 1.36 eV on r²SCAN's structure, has (+2/0) at 0.74 eV. Not all of that study's levels are settled.", "The defect's own relaxation in HSE06 gained 0.04 eV at +2, 0.03 eV at +1 and 0.03 eV at 0.", "The following capture's numbers are only for information, and aren't settled, since one of its two states isn't counted as stable. At a charge of +1 the defect can capture an electron from the conduction-band bottom, which frees 0.75 eV. The atoms then move, by 4.5 amu^½ Å in mass-weighted distance, and give 0.34 eV to phonons, so the emission peaks at 0.41 eV. Of that relaxation, 0.03 eV is the correction for the cell's size, mostly for the ions' polarisation beyond it. The motion and its forces are only those within the cell. By the forces that set off that motion, the phonons' mean energy is 18 meV, and so the Huang–Rhys factor is 19. That makes the band 0.19 eV wide at half its height in the cold, and 0.32 eV at 300 K. The two states' parabolas cross 0.12 eV up, which is the classical barrier to capture without light. Any error in HSE06's gap passes into these energies. This capture is at the level (+1/0), 0.62 eV above the valence-band top and 0.75 eV below the conduction-band bottom. That isn't among the levels above, since the state at a charge of +1 misses being stable by 0.14 eV where it comes nearest."], "on DD-RSH-CAM": ["Our DFT code then relaxed the perfect cell and three of the defect's structures in DD-RSH-CAM, on the same lattice but without dispersion forces. The perfect cell's atoms moved by up to 0.02 Å, which gained 0.01 eV, and the defect's structures were given the same moves beforehand. The valence-band top and the gap of 1.31 eV are DD-RSH-CAM's by our DFT code for the crystal's own cell, whose atoms were relaxed likewise, but on a k-mesh and with its symmetry kept. That hardly changed the gap. DD-RSH-CAM's share of exact exchange falls from 100% at short range to 8% at long range, which is the inverse of the crystal's electronic permittivity, and is half way between at 0.4 Å.", "The study in r²SCAN has these doubts. At a charge of 0 a lower form was found that couldn't be counted, so its energy and levels aren't settled. That charge may be the lowest in mid-gap, so the energy there isn't settled. The hybrid started only from its structures, so a level beside a charge of 0 isn't settled here either.", "At each structure's end our DFT code searched for a lower electronic state, with the net spin free. The atoms were held in that search, so it can miss a state that is lower only once they have moved. For the states that count it found none more than 0.03 eV lower.", "With r²SCAN+rVV10, VASP also relaxed the states that are stable or nearly so in a larger supercell, of 96 atoms whose images lie 14.2 Å apart, and corrected them likewise. That changed their energies by +0.15 eV at +2, +0.10 eV at +1 and +0.18 eV at 0. In that cell they and the perfect crystal were last relaxed with four k-points in place of one, which by itself changed their energies by up to 0.04 eV. DD-RSH-CAM wasn't run in that cell, and its energies at those charges are given the same changes. Any other charge takes the change of the nearest one that was repeated.", "As the Fermi level rises through the gap, the defect's charge seems to go from +2 to 0. (+2/0) isn't settled, and came out 0.81 eV above the valence-band top and 0.50 eV below the conduction-band bottom. It takes more than one electron at once (negative U), and there the charge +1 lies 0.19 eV higher. No negative state was found to be stable in the gap.", "Counting from the valence-band top, the study from r²SCAN+rVV10's energies, in HSE06's gap of 1.4 eV, has (+2/0) at 0.74 eV. That puts (+2/0) 0.62 eV below HSE06's conduction-band bottom. Not all of that study's levels are settled.", "The defect's own relaxation in DD-RSH-CAM gained 0.03 eV at +2, 0.02 eV at +1 and 0.03 eV at 0.", "The following capture's numbers are only for information, and aren't settled, since one of its two states isn't counted as stable. At a charge of +1 the defect can capture an electron from the conduction-band bottom, which frees 0.68 eV. The atoms then move, by 4.5 amu^½ Å in mass-weighted distance, and give 0.32 eV to phonons, so the emission peaks at 0.37 eV. Of that relaxation, 0.03 eV is the correction for the cell's size, mostly for the ions' polarisation beyond it. The motion and its forces are only those within the cell. By the forces that set off that motion, the phonons' mean energy is 18 meV, and so the Huang–Rhys factor is 17. That makes the band 0.18 eV wide at half its height in the cold, and 0.31 eV at 300 K. The two states' parabolas cross 0.11 eV up, which is the classical barrier to capture without light. Any error in DD-RSH-CAM's gap passes into these energies. This capture is at the level (+1/0), 0.62 eV above the valence-band top and 0.68 eV below the conduction-band bottom. That isn't among the levels above, since the state at a charge of +1 misses being stable by 0.19 eV where it comes nearest."]}, "run_times": ["HSE06 single point, with a search for lower states, in our DFT code, 2 runs (48 to 49 atoms): 133 to 418 s each on 8 vCPUs (Intel Xeon).", "HSE06 relaxation, with a search for lower states, in our DFT code, 4 runs (48 to 49 atoms): 200 to 1,482 s each on 8 vCPUs (Intel Xeon).", "HSE06 band edges of the host in our DFT code (8 atoms): 8 s on 16 vCPUs (AMD EPYC).", "HSE06 relaxation of the host's own cell in our DFT code (8 atoms): 38 s on 8 vCPUs (Intel Xeon).", "HSE06 band edges of the host in our DFT code (8 atoms): 20 s on 8 vCPUs (AMD EPYC).", "DD-RSH-CAM single point, with a search for lower states, in our DFT code, 2 runs (48 to 49 atoms): 94 to 544 s each on 8 vCPUs (AMD EPYC, Intel Xeon).", "DD-RSH-CAM relaxation, with a search for lower states, in our DFT code, 4 runs (48 to 49 atoms): 152 to 2,186 s each on 8 vCPUs (AMD EPYC, Intel Xeon).", "DD-RSH-CAM band edges of the host in our DFT code (8 atoms): 10 s on 16 vCPUs (AMD EPYC).", "DD-RSH-CAM relaxation of the host's own cell in our DFT code (8 atoms): 96 s on 8 vCPUs (Intel Xeon).", "DD-RSH-CAM band edges of the host in our DFT code (8 atoms): 53 s on 8 vCPUs (Intel Xeon).", "HSE06 single point of a reference in our DFT code (2 atoms): 17 s on 8 vCPUs (AMD EPYC).", "r²SCAN+rVV10 single point, with a search for lower states, in our DFT code, 3 runs (48 to 49 atoms): 37 to 87 s each on 8 vCPUs (AMD EPYC, Intel Xeon).", "r²SCAN+rVV10 single point of a reference in our DFT code (2 atoms): 5 s on 8 vCPUs (Intel Xeon)."]}